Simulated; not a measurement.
{"material": "amorphous Si₀.₈B₀.₂O₁.₉ on Si", "family": "amorphous insulators on silicon, germanium and other cubic channels", "design": {"channel": "Si", "host": "Si", "guest": "B", "share": 0.2, "nitrogen": 0}, "what": "one periodic stack of amorphous Si₀.₈B₀.₂O₁.₉ and Si(001), with two interfaces", "formula": "B8O92Si120", "method": "A stack is periodic, with two abrupt interfaces on Si(001), and has no native oxide, interlayer, hydrogen or fixed charge. The insulator has just enough extra anions to take the electrons of the faces' cut bonds. The insulator was melted and quenched between the faces by the learned potential PET-MAD, with every mass set to 25 u, under restraints that keep the channel whole, its back bonds free of anions, the anions apart and the film unpolarised. Then r²SCAN relaxed it for up to about eight steps at one k-point, with the channel's inner planes held, and lined up the two sides by the potentials at their atoms. The insulator's edges are medians over 6 cells of the glass alone, which PET-MAD quenched and r²SCAN relaxed. They are from PBE0 with 1/ε∞ of exact exchange, in one snapshot of PET-MAD's zero-point and 300 K vibrations. The channel's edges are HSE06's at r²SCAN's lattice, with the valence edge raised as spin–orbit coupling raises r²SCAN's. The code is our DFT code, but for the channel's lattice and spin–orbit shift and the glass's ε∞, which are VASP's.", "check_against_measurements": {"summary": "This method failed its check, against internal photoemission from one group on 12 channels and photoemission from seven groups on silicon. Between channels, a change in the insulator's conduction edge over the channel's valence edge was 0.68 eV off (root mean square), where 0.5 was allowed and predicting no change gives 0.70. A change of insulator was 0.69 eV off for electrons, against 0.64, and 0.87 for holes, against 0.92. Without silica, both were about twice as far off as predicting no change. Against internal photoemission, the conduction edges of insulators other than silica lay 0.5 eV too low on silicon, on average, and 0.5 eV too high on germanium. Barriers for holes were 0.7 eV too high on average, and Al₂O₃'s and HfO₂'s on silicon 0.9 to 2.3 eV too high. Nine of the alloy channels weren't compared, SiGe among them. The channel's gap, which the barrier for electrons subtracts, is unchecked, as are the density, the permittivity and the bonds.", "properties": {}}, "caveats": ["The potential feels no long-range field, and it sets where the ions near the interface end up, and so the interface's dipole. Melting eight pairs again in r²SCAN moved their mean barriers by up to 0.7 eV, and the standard errors leave that out.", "A stack has a gap if r²SCAN gives it over 0.3 eV at its one k-point. The others are averaged in, and the mean is unsound if they are the majority.", "By our own rule, a cell is partly crystallised if its cations' strongest Bragg peak is over half a perfect crystal's. Glassy ones have 0.15 to 0.4 of it, and some lie between.", "The hybrid's gaps of these glasses can miss those of real films by about 2 eV either way. Silica's is 9.9 eV against a measured 8.9 (Afanas'ev and Stesmans, 2000)."], "against_photoemission": "This very pair wasn't compared. In the check's SiO₂ on Si, the insulator's conduction edge over the channel's valence edge is 0.11 eV below the median of 3 series of measurements (whose values span 0.2 eV), and the barrier for holes is 1.13 eV above the median of 5 series of measurements (whose values span 0.5 eV). This design may miss by another amount.", "this_stack": {"electron_barrier_ev": 3.563, "hole_barrier_ev": 5.44, "r2scan_gap_at_one_k_point_ev": 1.234}, "mean_of_all_stacks": {"electron_barrier_ev": 3.015, "hole_barrier_ev": 5.987, "percent_with_a_gap": 100.0}, "partly_crystallised": false, "strongest_bragg_peak_of_the_cations": 0.299, "mean_atom_of_the_channel_faces": {"bonds_to_insulator_anions": 2.0, "bonds_to_insulator_cations": 0.0, "bonds_along_the_face": 0.0, "share_with_under_four_bonds": 0.0}, "largest_force_left_ev_angstrom": 0.057, "quench_ps": 13.8, "structure_from_learned_potential": {"lattice_angstrom": [[10.88, 0.0, 0.0], [0.0, 10.88, 0.0], [0.0, 0.0, 30.023]], "sites_fractional": [["Si", 0.9719, 0.9779, 0.4398], ["Si", 0.2367, 0.246, 0.4677], ["Si", 0.9712, 0.4707, 0.4648], ["Si", 0.2775, 0.7695, 0.4468], ["Si", 0.4875, 0.9716, 0.4508], ["Si", 0.7645, 0.2699, 0.4473], ["Si", 0.5217, 0.4911, 0.4476], ["Si", 0.7748, 0.7733, 0.4552], ["Si", 0.1137, 0.3638, 0.4161], ["Si", 0.3746, 0.1313, 0.4154], ["Si", 0.1302, 0.8734, 0.4034], ["Si", 0.3754, 0.612, 0.408], ["Si", 0.6325, 0.3725, 0.3997], ["Si", 0.8633, 0.1237, 0.4016], ["Si", 0.6276, 0.8658, 0.4066], ["Si", 0.8796, 0.6209, 0.4141], ["Si", 0.9993, 0.2496, 0.3628], ["Si", 0.2546, 0.0087, 0.3634], ["Si", 0.9998, 0.7436, 0.3633], ["Si", 0.2414, 0.4905, 0.3658], ["Si", 0.4958, 0.2451, 0.3629], ["Si", 0.7413, 0.9951, 0.3598], ["Si", 0.4978, 0.7424, 0.3624], ["Si", 0.7574, 0.5076, 0.3618], ["Si", 0.125, 0.125, 0.3171], ["Si", 0.375, 0.375, 0.3171], ["Si", 0.125, 0.625, 0.3171], ["Si", 0.375, 0.875, 0.3171], ["Si", 0.625, 0.125, 0.3171], ["Si", 0.875, 0.375, 0.3171], ["Si", 0.625, 0.625, 0.3171], ["Si", 0.875, 0.875, 0.3171], ["Si", 0.0, 0.0, 0.2718], ["Si", 0.25, 0.25, 0.2718], ["Si", 0.0, 0.5, 0.2718], ["Si", 0.25, 0.75, 0.2718], ["Si", 0.5, 0.0, 0.2718], ["Si", 0.75, 0.25, 0.2718], ["Si", 0.5, 0.5, 0.2718], ["Si", 0.75, 0.75, 0.2718], ["Si", 0.125, 0.375, 0.2265], ["Si", 0.375, 0.125, 0.2265], ["Si", 0.125, 0.875, 0.2265], ["Si", 0.375, 0.625, 0.2265], ["Si", 0.625, 0.375, 0.2265], ["Si", 0.875, 0.125, 0.2265], ["Si", 0.625, 0.875, 0.2265], ["Si", 0.875, 0.625, 0.2265], ["Si", 0.0, 0.25, 0.1812], ["Si", 0.25, 0.0, 0.1812], ["Si", 0.0, 0.75, 0.1812], ["Si", 0.25, 0.5, 0.1812], ["Si", 0.5, 0.25, 0.1812], ["Si", 0.75, 0.0, 0.1812], ["Si", 0.5, 0.75, 0.1812], ["Si", 0.75, 0.5, 0.1812], ["Si", 0.125, 0.125, 0.1359], ["Si", 0.375, 0.375, 0.1359], ["Si", 0.125, 0.625, 0.1359], ["Si", 0.375, 0.875, 0.1359], ["Si", 0.625, 0.125, 0.1359], ["Si", 0.875, 0.375, 0.1359], ["Si", 0.625, 0.625, 0.1359], ["Si", 0.875, 0.875, 0.1359], ["Si", 0.9976, 0.0015, 0.0909], ["Si", 0.2512, 0.2524, 0.0901], ["Si", 0.0065, 0.4939, 0.0891], ["Si", 0.2454, 0.7546, 0.0938], ["Si", 0.5088, 0.9946, 0.0925], ["Si", 0.7426, 0.2581, 0.0892], ["Si", 0.5035, 0.4995, 0.088], ["Si", 0.7526, 0.746, 0.0884], ["Si", 0.1379, 0.3754, 0.0398], ["Si", 0.3892, 0.1286, 0.0516], ["Si", 0.125, 0.8767, 0.0471], ["Si", 0.3738, 0.6371, 0.0503], ["Si", 0.6218, 0.3786, 0.036], ["Si", 0.8752, 0.1329, 0.0479], ["Si", 0.63, 0.8755, 0.0433], ["Si", 0.8785, 0.6154, 0.0438], ["Si", 0.9868, 0.2625, 0.9997], ["Si", 0.2757, 0.9943, 0.0109], ["Si", 0.0263, 0.7245, 0.004], ["Si", 0.2472, 0.5357, 0.9998], ["Si", 0.5092, 0.2199, 0.9949], ["Si", 0.7315, 0.0314, 0.0031], ["Si", 0.4672, 0.7833, 0.0038], ["Si", 0.7851, 0.4734, 0.9925], ["O", 0.4951, 0.6976, 0.5333], ["O", 0.2525, 0.8983, 0.6292], ["O", 0.3641, 0.5295, 0.5547], ["O", 0.3354, 0.5214, 0.955], ["Si", 0.506, 0.1339, 0.807], ["O", 0.8633, 0.3653, 0.4703], ["O", 0.3927, 0.0888, 0.608], ["O", 0.006, 0.4959, 0.7879], ["O", 0.8328, 0.1123, 0.6117], ["O", 0.1433, 0.5609, 0.8583], ["O", 0.6304, 0.0567, 0.803], ["Si", 0.5574, 0.8236, 0.6869], ["Si", 0.015, 0.046, 0.805], ["O", 0.4618, 0.138, 0.8589], ["Si", 0.486, 0.1983, 0.5951], ["O", 0.1708, 0.752, 0.5671], ["B", 0.6623, 0.3086, 0.6466], ["Si", 0.1076, 0.0473, 0.5208], ["O", 0.2213, 0.4978, 0.75], ["Si", 0.4058, 0.2369, 0.894], ["O", 0.5506, 0.2534, 0.6392], ["Si", 0.0057, 0.8639, 0.9183], ["O", 0.1879, 0.2659, 0.7226], ["O", 0.9156, 0.8171, 0.6593], ["Si", 0.1879, 0.7005, 0.8666], ["O", 0.4437, 0.2246, 0.9461], ["O", 0.5444, 0.2676, 0.7877], ["O", 0.9617, 0.6761, 0.5826], ["O", 0.5595, 0.007, 0.4969], ["O", 0.6747, 0.4679, 0.8614], ["O", 0.6584, 0.5414, 0.5544], ["O", 0.7557, 0.6927, 0.8822], ["O", 0.2052, 0.1565, 0.5111], ["O", 0.8514, 0.8597, 0.7431], ["O", 0.0178, 0.0681, 0.4791], ["O", 0.6918, 0.88, 0.6795], ["O", 0.0269, 0.1798, 0.9557], ["Si", 0.0269, 0.4789, 0.8419], ["Si", 0.3705, 0.98, 0.6435], ["O", 0.0718, 0.7797, 0.8826], ["O", 0.4927, 0.7106, 0.9573], ["Si", 0.5152, 0.3969, 0.7639], ["O", 0.7551, 0.243, 0.6668], ["O", 0.2375, 0.7565, 0.8203], ["B", 0.813, 0.1348, 0.6557], ["O", 0.7951, 0.9878, 0.9572], ["O", 0.4912, 0.8752, 0.7317], ["O", 0.0578, 0.3385, 0.8545], ["O", 0.4971, 0.4129, 0.4932], ["Si", 0.1399, 0.5278, 0.6523], ["Si", 0.6562, 0.6062, 0.7267], ["O", 0.7909, 0.0498, 0.5289], ["O", 0.0829, 0.1001, 0.8495], ["O", 0.0188, 0.0439, 0.564], ["O", 0.252, 0.436, 0.6655], ["O", 0.0909, 0.9741, 0.9361], ["Si", 0.775, 0.546, 0.8899], ["Si", 0.7419, 0.0079, 0.8323], ["B", 0.414, 0.6424, 0.5624], ["Si", 0.3873, 0.4017, 0.5291], ["B", 0.8011, 0.9929, 0.9123], ["Si", 0.5268, 0.4793, 0.8557], ["O", 0.3836, 0.8678, 0.4621], ["O", 0.1807, 0.9193, 0.5168], ["O", 0.6195, 0.5934, 0.4665], ["B", 0.1104, 0.0855, 0.9546], ["O", 0.0431, 0.524, 0.6947], ["O", 0.3523, 0.0403, 0.6923], ["O", 0.4828, 0.882, 0.6455], ["O", 0.8845, 0.8736, 0.4625], ["O", 0.7553, 0.6607, 0.6204], ["B", 0.7816, 0.7549, 0.8441], ["O", 0.4111, 0.3697, 0.7275], ["O", 0.654, 0.7032, 0.7691], ["O", 0.412, 0.2983, 0.566], ["O", 0.8378, 0.8785, 0.5833], ["O", 0.9092, 0.5085, 0.8727], ["B", 0.1568, 0.2127, 0.762], ["Si", 0.7372, 0.5226, 0.5999], ["Si", 0.2475, 0.757, 0.613], ["O", 0.2536, 0.8868, 0.7477], ["O", 0.7227, 0.8611, 0.8341], ["O", 0.0104, 0.5136, 0.5159], ["Si", 0.6265, 0.6445, 0.5173], ["O", 0.456, 0.3672, 0.8783], ["Si", 0.8724, 0.0192, 0.5725], ["O", 0.7524, 0.5236, 0.943], ["O", 0.3705, 0.893, 0.9894], ["O", 0.0571, 0.9063, 0.7977], ["O", 0.9616, 0.7812, 0.9599], ["Si", 0.833, 0.9046, 0.6921], ["O", 0.6244, 0.4638, 0.7357], ["O", 0.7314, 0.7473, 0.5076], ["O", 0.0935, 0.4852, 0.6031], ["O", 0.6255, 0.1279, 0.9882], ["O", 0.0887, 0.7037, 0.7527], ["O", 0.5692, 0.6731, 0.6893], ["O", 0.6746, 0.4309, 0.6352], ["O", 0.7273, 0.057, 0.8843], ["Si", 0.2695, 0.3902, 0.7165], ["O", 0.4846, 0.4914, 0.8043], ["Si", 0.0838, 0.5558, 0.7464], ["O", 0.891, 0.9235, 0.8925], ["Si", 0.1595, 0.8131, 0.779], ["O", 0.8875, 0.3653, 0.983], ["O", 0.2195, 0.2465, 0.8003], ["Si", 0.9869, 0.5334, 0.5694], ["O", 0.4011, 0.0649, 0.7779], ["O", 0.2568, 0.2314, 0.8892], ["O", 0.8641, 0.4592, 0.5838], ["O", 0.2741, 0.3686, 0.4963], ["O", 0.598, 0.1465, 0.5656], ["B", 0.1864, 0.7968, 0.526], ["Si", 0.6553, 0.1025, 0.5193], ["O", 0.4839, 0.5962, 0.8841], ["Si", 0.3756, 0.9669, 0.7387], ["O", 0.214, 0.7163, 0.4926], ["Si", 0.8038, 0.7295, 0.763], ["O", 0.8608, 0.7059, 0.8123], ["O", 0.6747, 0.2157, 0.4856], ["O", 0.0623, 0.1297, 0.7631], ["O", 0.8526, 0.0522, 0.6874], ["O", 0.1318, 0.6269, 0.9869], ["O", 0.1839, 0.6703, 0.6495], ["O", 0.2187, 0.0985, 0.9769], ["Si", 0.1563, 0.2298, 0.8495], ["O", 0.8685, 0.055, 0.8103], ["Si", 0.4, 0.6327, 0.9256], ["O", 0.8086, 0.6244, 0.7228], ["Si", 0.8683, 0.7577, 0.6123], ["O", 0.2892, 0.7137, 0.9054], ["O", 0.3816, 0.7044, 0.5996]]}, "structure_after_r2scan": {"lattice_angstrom": [[10.88, 0.0, 0.0], [0.0, 10.88, 0.0], [0.0, 0.0, 30.023]], "sites_fractional": [["Si", 0.9711, 0.9834, 0.4388], ["Si", 0.2367, 0.2539, 0.4666], ["Si", 0.9697, 0.4711, 0.4632], ["Si", 0.2756, 0.7728, 0.4479], ["Si", 0.4859, 0.9747, 0.4499], ["Si", 0.7634, 0.2723, 0.4461], ["Si", 0.5213, 0.4942, 0.4476], ["Si", 0.7763, 0.7784, 0.4544], ["Si", 0.1124, 0.3657, 0.4152], ["Si", 0.3738, 0.1351, 0.4156], ["Si", 0.1296, 0.8761, 0.404], ["Si", 0.3725, 0.6135, 0.4093], ["Si", 0.631, 0.3754, 0.3993], ["Si", 0.861, 0.1261, 0.4005], ["Si", 0.6264, 0.8681, 0.4065], ["Si", 0.8791, 0.6235, 0.4143], ["Si", 0.9989, 0.25, 0.362], ["Si", 0.255, 0.0093, 0.3634], ["Si", 0.0004, 0.7451, 0.3633], ["Si", 0.2418, 0.4914, 0.3653], ["Si", 0.4959, 0.2459, 0.3625], ["Si", 0.7408, 0.9949, 0.3593], ["Si", 0.4973, 0.7422, 0.3627], ["Si", 0.7582, 0.509, 0.3615], ["Si", 0.125, 0.125, 0.3171], ["Si", 0.375, 0.375, 0.3171], ["Si", 0.125, 0.625, 0.3171], ["Si", 0.375, 0.875, 0.3171], ["Si", 0.625, 0.125, 0.3171], ["Si", 0.875, 0.375, 0.3171], ["Si", 0.625, 0.625, 0.3171], ["Si", 0.875, 0.875, 0.3171], ["Si", 0.0, 0.0, 0.2718], ["Si", 0.25, 0.25, 0.2718], ["Si", 0.0, 0.5, 0.2718], ["Si", 0.25, 0.75, 0.2718], ["Si", 0.5, 0.0, 0.2718], ["Si", 0.75, 0.25, 0.2718], ["Si", 0.5, 0.5, 0.2718], ["Si", 0.75, 0.75, 0.2718], ["Si", 0.125, 0.375, 0.2265], ["Si", 0.375, 0.125, 0.2265], ["Si", 0.125, 0.875, 0.2265], ["Si", 0.375, 0.625, 0.2265], ["Si", 0.625, 0.375, 0.2265], ["Si", 0.875, 0.125, 0.2265], ["Si", 0.625, 0.875, 0.2265], ["Si", 0.875, 0.625, 0.2265], ["Si", 0.0, 0.25, 0.1812], ["Si", 0.25, 0.0, 0.1812], ["Si", 0.0, 0.75, 0.1812], ["Si", 0.25, 0.5, 0.1812], ["Si", 0.5, 0.25, 0.1812], ["Si", 0.75, 0.0, 0.1812], ["Si", 0.5, 0.75, 0.1812], ["Si", 0.75, 0.5, 0.1812], ["Si", 0.125, 0.125, 0.1359], ["Si", 0.375, 0.375, 0.1359], ["Si", 0.125, 0.625, 0.1359], ["Si", 0.375, 0.875, 0.1359], ["Si", 0.625, 0.125, 0.1359], ["Si", 0.875, 0.375, 0.1359], ["Si", 0.625, 0.625, 0.1359], ["Si", 0.875, 0.875, 0.1359], ["Si", 0.9973, 0.0019, 0.0912], ["Si", 0.2498, 0.2533, 0.0904], ["Si", 0.006, 0.4941, 0.0888], ["Si", 0.245, 0.7547, 0.0938], ["Si", 0.5082, 0.9949, 0.0929], ["Si", 0.7422, 0.2583, 0.0892], ["Si", 0.5025, 0.5005, 0.0881], ["Si", 0.7521, 0.7455, 0.0888], ["Si", 0.1352, 0.3737, 0.039], ["Si", 0.3882, 0.1299, 0.0525], ["Si", 0.1242, 0.8777, 0.0474], ["Si", 0.3718, 0.636, 0.0499], ["Si", 0.6216, 0.3805, 0.0358], ["Si", 0.8731, 0.1313, 0.048], ["Si", 0.6276, 0.8731, 0.0436], ["Si", 0.8773, 0.6162, 0.0436], ["Si", 0.9824, 0.2606, 0.9996], ["Si", 0.2756, 0.9953, 0.0119], ["Si", 0.0249, 0.7267, 0.0044], ["Si", 0.2426, 0.5366, 0.9999], ["Si", 0.51, 0.2208, 0.9967], ["Si", 0.7278, 0.0299, 0.0044], ["Si", 0.4637, 0.7839, 0.0039], ["Si", 0.7858, 0.4739, 0.9924], ["O", 0.4977, 0.7039, 0.5321], ["O", 0.2535, 0.9067, 0.6328], ["O", 0.3611, 0.5401, 0.5533], ["O", 0.3278, 0.5243, 0.954], ["Si", 0.5116, 0.1412, 0.8081], ["O", 0.8619, 0.3662, 0.47], ["O", 0.3899, 0.0978, 0.6087], ["O", 0.0113, 0.502, 0.7875], ["O", 0.8254, 0.1158, 0.6108], ["O", 0.1428, 0.5685, 0.8585], ["O", 0.637, 0.0656, 0.8042], ["Si", 0.5617, 0.832, 0.6862], ["Si", 0.0208, 0.0561, 0.8058], ["O", 0.4663, 0.1464, 0.8597], ["Si", 0.4819, 0.2074, 0.5943], ["O", 0.1611, 0.7782, 0.5687], ["B", 0.663, 0.313, 0.6459], ["Si", 0.1018, 0.0597, 0.5192], ["O", 0.2273, 0.508, 0.7495], ["Si", 0.4118, 0.2448, 0.8954], ["O", 0.5504, 0.2606, 0.638], ["Si", 0.0063, 0.8695, 0.9191], ["O", 0.1911, 0.2765, 0.7231], ["O", 0.9203, 0.8204, 0.6575], ["Si", 0.1835, 0.709, 0.8676], ["O", 0.4447, 0.2289, 0.9476], ["O", 0.5475, 0.2741, 0.7874], ["O", 0.9611, 0.6785, 0.5798], ["O", 0.5563, 0.01, 0.4963], ["O", 0.6712, 0.4912, 0.8608], ["O", 0.6602, 0.5465, 0.5538], ["O", 0.7696, 0.7049, 0.8831], ["O", 0.2008, 0.1675, 0.5104], ["O", 0.8566, 0.8655, 0.7417], ["O", 0.012, 0.079, 0.4775], ["O", 0.6971, 0.8845, 0.6778], ["O", 0.0228, 0.1747, 0.9562], ["Si", 0.0284, 0.4848, 0.8416], ["Si", 0.3724, 0.9894, 0.6446], ["O", 0.0629, 0.7843, 0.8813], ["O", 0.4881, 0.7116, 0.957], ["Si", 0.5163, 0.4035, 0.7641], ["O", 0.7531, 0.2455, 0.6668], ["O", 0.2376, 0.7664, 0.8221], ["B", 0.8118, 0.1385, 0.6551], ["O", 0.7898, 0.9858, 0.9582], ["O", 0.4988, 0.8845, 0.7314], ["O", 0.0624, 0.3451, 0.8543], ["O", 0.4962, 0.4175, 0.4937], ["Si", 0.1414, 0.5351, 0.6517], ["Si", 0.6577, 0.6149, 0.7267], ["O", 0.7849, 0.0536, 0.5286], ["O", 0.0927, 0.1074, 0.8498], ["O", 0.014, 0.0567, 0.5627], ["O", 0.2544, 0.4444, 0.665], ["O", 0.1001, 0.9729, 0.9361], ["Si", 0.7778, 0.5566, 0.8902], ["Si", 0.7488, 0.018, 0.8337], ["B", 0.4118, 0.6531, 0.5601], ["Si", 0.3838, 0.4106, 0.5287], ["B", 0.8016, 0.001, 0.9139], ["Si", 0.5233, 0.4908, 0.856], ["O", 0.3826, 0.8711, 0.4621], ["O", 0.1735, 0.9316, 0.5136], ["O", 0.6202, 0.5958, 0.4661], ["B", 0.1112, 0.0849, 0.9556], ["O", 0.047, 0.5325, 0.6949], ["O", 0.3579, 0.0494, 0.6937], ["O", 0.4858, 0.8919, 0.6453], ["O", 0.8852, 0.8792, 0.4624], ["O", 0.7593, 0.6642, 0.6199], ["B", 0.7921, 0.7638, 0.844], ["O", 0.4149, 0.3768, 0.7267], ["O", 0.6571, 0.7132, 0.7688], ["O", 0.4056, 0.3086, 0.5666], ["O", 0.8413, 0.8829, 0.582], ["O", 0.9076, 0.51, 0.8712], ["B", 0.1616, 0.2236, 0.7627], ["Si", 0.7395, 0.5265, 0.5991], ["Si", 0.2444, 0.7697, 0.6126], ["O", 0.2618, 0.892, 0.7488], ["O", 0.7352, 0.8708, 0.8337], ["O", 0.0115, 0.5131, 0.5146], ["Si", 0.6286, 0.6491, 0.5166], ["O", 0.4679, 0.3736, 0.8806], ["Si", 0.869, 0.0254, 0.5715], ["O", 0.7557, 0.53, 0.9429], ["O", 0.3692, 0.895, 0.9891], ["O", 0.0607, 0.9168, 0.7965], ["O", 0.9614, 0.7861, 0.9603], ["Si", 0.8384, 0.9087, 0.6904], ["O", 0.6254, 0.4733, 0.737], ["O", 0.7336, 0.7511, 0.5069], ["O", 0.0935, 0.4912, 0.6028], ["O", 0.6226, 0.1257, 0.9884], ["O", 0.094, 0.7118, 0.7533], ["O", 0.5708, 0.6811, 0.6892], ["O", 0.6777, 0.4351, 0.6347], ["O", 0.7289, 0.0658, 0.8855], ["Si", 0.2734, 0.3996, 0.716], ["O", 0.4799, 0.4956, 0.8045], ["Si", 0.089, 0.5642, 0.7464], ["O", 0.8961, 0.9389, 0.894], ["Si", 0.1639, 0.8218, 0.7797], ["O", 0.8846, 0.3635, 0.9814], ["O", 0.2266, 0.2561, 0.8006], ["Si", 0.9876, 0.5351, 0.5679], ["O", 0.4077, 0.0701, 0.7793], ["O", 0.263, 0.2434, 0.8895], ["O", 0.8653, 0.4612, 0.5829], ["O", 0.2721, 0.3781, 0.4952], ["O", 0.5903, 0.1558, 0.5634], ["B", 0.1818, 0.812, 0.5263], ["Si", 0.6504, 0.1075, 0.5182], ["O", 0.4664, 0.6058, 0.8819], ["Si", 0.3823, 0.974, 0.7396], ["O", 0.2159, 0.7259, 0.4956], ["Si", 0.8071, 0.7369, 0.7624], ["O", 0.8655, 0.7113, 0.8113], ["O", 0.6714, 0.2187, 0.4839], ["O", 0.0667, 0.1417, 0.7643], ["O", 0.8575, 0.0563, 0.686], ["O", 0.1284, 0.6283, 0.9864], ["O", 0.1853, 0.6773, 0.6483], ["O", 0.2175, 0.1014, 0.9787], ["Si", 0.1634, 0.2386, 0.8499], ["O", 0.8749, 0.0678, 0.8119], ["Si", 0.3906, 0.6386, 0.9259], ["O", 0.8098, 0.6309, 0.7224], ["Si", 0.8714, 0.7614, 0.6105], ["O", 0.2791, 0.7236, 0.9082], ["O", 0.3763, 0.7205, 0.5957]]}, "definitions": "The barrier for holes is the channel's valence edge less the insulator's, and that for electrons is the insulator's conduction edge less the channel's. By our own rule, the glass's valence edge passes over one filled level for every 20 anions, which in oxides usually puts it 0.2 to 0.7 eV under the highest, and with nitrogen can put it further. Its conduction edge passes over up to as many empty levels that are spread over fewer than ten atoms.", "run_times": ["r²SCAN and HSE06 on the channel's crystal in our DFT code (8 atoms): 26 s on 16 vCPUs (Intel Xeon).", "melt, quench and vibrations of the glass with PET-MAD, 6 runs (116 atoms): 1,017 to 2,958 s each on 4 vCPUs (AMD EPYC, Intel Xeon).", "r²SCAN relaxation of the glass in our DFT code, 6 runs (116 atoms): 87 to 425 s each on 16 vCPUs (AMD EPYC, Intel Xeon).", "levels of the glass in our DFT code, once with HSE06 and twice with dielectric-dependent PBE0, 6 runs (116 atoms): 215 to 599 s each on 16 vCPUs (AMD EPYC, Intel Xeon).", "melt and quench of the insulator on the channel with PET-MAD, 10 runs (220 atoms): 550 to 1,357 s each on 16 vCPUs (AMD EPYC, Intel Xeon).", "r²SCAN relaxation of the stack in our DFT code, 10 runs (220 atoms): 122 to 231 s each on 16 vCPUs (Intel Xeon)."]}